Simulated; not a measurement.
{"formula": "Ag2BiO3", "space_group": "Pnna", "property": "band gap", "method": {"name": "HSE06, without phonons or spin–orbit coupling, but for the values that name the coupling", "program": "dft", "known_error": "In our tests HSE06 closed several narrow gaps, of up to 0.3 eV, and an optical one of 0.75 eV. A zero can also be false where the real crystal has a lower symmetry."}, "notes": ["The calculation keeps the crystal's symmetry, so it could miss a gap that needs orbitals or charges to order, or atoms to pair.", "The remaining notes are on the crystal's structure and ground state.", "A real form can lie above another if it is made at high pressure or temperature. DFT can also misrank two forms, as r²SCAN puts rutile above anatase, and hcp Co above bcc.", "r²SCAN puts Cu's and Ag's filled d levels too high, so such a compound's gap is typically 0.8 to 1.5 eV too narrow, and can close."], "structure": {"cell": {"a": 6.048, "b": 6.25, "c": 9.691}, "sites": [["Ag", "4a", 0, 0, 0], ["Ag", "4d", 0.2191, 0.25, 0.25], ["Bi", "4c", 0.25, 0, 0.604], ["O", "4d", 0.85, 0.25, 0.25], ["O", "8e", 0.0662, 0.6817, 0.0621]], "relaxed_in": "r²SCAN", "starting_structure": "a calculated one from the Materials Project"}, "values": {"band_gap_eV": 0.0, "band_gap_with_spin_orbit_eV": 0.0}, "measured": ["Measured on Ag2BiO3 (orthorhombic Pnn2): band gap 1.25 eV (ceramic, spectroscopic ellipsometry).", "Measured on Ag2BiO3 (Pnn2): optical gap 1.25 eV (roughly, at an unstated temperature, by spectroscopic ellipsometry, on a polycrystal)."], "ground_state": {"method": "r²SCAN", "program": "dft", "energy_above_hull_meV_per_atom": 13, "band_gap_eV": 0.0, "band_gap_with_spin_orbit_eV": 0.0, "magnetic_order": "none"}, "notes_on_the_results": {"notes": ["The valence and conduction bands overlap, by at least 0.12 eV.", "When HSE06 is made self-consistent with spin–orbit coupling, any gap is still under 0.05 eV.", "The remaining notes are on the crystal's structure and ground state.", "The crystal lies 13 meV per atom above another structure of this formula, a measured one (COD 1509761) in space group Pnn2."]}, "run_times": {"this_property": ["HSE06 single point with band energies (24 atoms, 54 k-points, bands at 10 k-points): 72 s on 16 vCPUs (AMD EPYC).", "HSE06 single point (24 atoms, 54 k-points): 50 s on 16 vCPUs (AMD EPYC).", "HSE06+SOC single point with band energies (24 atoms, 54 k-points, bands at 2 k-points): 19 min on 8 vCPUs (AMD EPYC).", "Together these used 3.1 vCPU-hours."]}}